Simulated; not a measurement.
{"material": "amorphous SiO₂/largely crystalline HfO₂ with an oxide layer of 75% Ga and 25% Mo", "family": "dipole layers between amorphous silica and largely crystalline hafnia", "design": {"dopant": "Mo", "codopant": "Ga", "share": 75}, "added_cations_1e14_per_cm2": {"Ga": 5.44, "Mo": 1.81}, "method": "Learned potentials made this structure. NEP89 quenched the two films, and PET-MAD relaxed them, and then, with every mass set to 25 u, melted the middle of the stack at 5000 K, held it at 3200 K for 4.5 ps, cooled it to 1400 K in 9 ps and then to 100 K, and relaxed it. r²SCAN at 500 eV (PAW, Γ point, dipole correction) then relaxed it for up to 12 steps, towards 0.12 eV/Å. Atoms tagged 0 stayed where the potentials put them, and those tagged 2 moved as one body. The undoped stacks' and crystalline oxides' values were calculated beforehand in the DFT code, with the same PAW files. A threshold shift is the vacuum step of a blank, which is the same stack with a layer of HfO₂, less this stack's.", "check_against_measurements": "This method missed its check: for six elements, differences between mean shifts were 0.32 V off, where 0.25 was allowed and predicting no change gives 0.44. That supports a large change's direction, and not its size. The other quantities are unchecked. No measured shift was compared for Ga. No measured shift was compared for Mo.", "limits": "There is no silicon channel, gate metal or fixed charge, and the layer was put at the interface by hand. The potentials have no explicit long-range electrostatics. PET-MAD's energies favour large dipoles more than r²SCAN's do, so it probably exaggerates differences between layers. The slab's free faces can set its gap. The melt's height is fixed by an assumed volume for each oxide, which the added thickness mostly repeats.", "note": "This is one small glass. Its step scatters from glass to glass by 0.6 to 1.2 V, depending on the layer, so only the mean of many is a prediction. A state's shares are as the DFT code divides it among the atoms, and another division would give other shares.", "zero_of_the_shifts": "The blank only adds HfO₂ to HfO₂, which should shift nothing, yet its vacuum step lies 0.26 ± 0.05 V from that of the stack with no layer, for an unknown cause. So the zero of these shifts is unsure by about that much, and those from the blank were mostly more negative than the measured ones.", "threshold_shift_of_all_cells_V": {"mean": 0.204, "standard_error": 0.068, "cells": 126, "mean_from_the_stack_with_no_layer": 0.467}, "r2SCAN": {"vacuum_step_hafnia_less_silica_eV": 0.435, "slab_gap_eV": 2.063, "highest_filled_state_shares": {"Si": 0.0, "O": 0.96, "Hf": 0.04, "Ga": 0.0, "Mo": 0.0}, "lowest_empty_state_shares": {"Si": 0.01, "O": 0.36, "Hf": 0.03, "Ga": 0.01, "Mo": 0.59}, "threshold_shift_V": -0.831, "largest_force_left_eV_per_angstrom": 0.111, "dopants": {"Ga": {"effective_coordination_number": 4.05, "oxygen_bond_angstrom": 1.864, "share_of_its_oxygens_on_Si": 0.14, "share_of_its_oxygens_on_Hf": 0.81}, "Mo": {"effective_coordination_number": 4.09, "oxygen_bond_angstrom": 1.807, "share_of_its_oxygens_on_Si": 0.33, "share_of_its_oxygens_on_Hf": 0.33}}, "Si_O_Si_bridges": 43, "oxygens_on_one_Si": 10, "O_O_bonds": 0}, "structure_from_the_learned_potentials": {"cell_angstrom": [10.5, 10.5, 30.0], "elements": "Si O O Si Si Si Si O O Si Si O Si O O O O O O Si O O Si O O O O Si O Si O Si O O O O O O Si O O O Si O Si O Si Si O Si O Si Si O O Si O O O O O O O Si O Si O O O O O O O O O O Hf O O O O O O Hf Hf O Hf Hf Hf Hf O Hf O O Hf Hf Hf O O O O O O Hf Hf O O O O O O O Hf O O Hf O O O O O Hf O Hf O O O O O O O Hf O Hf O Hf Hf O O O Hf O Hf Hf O O Ga O O O O Ga Ga Ga Ga O O Mo O O O O O O Mo O Ga", "tags": "11100111110010101000110110011010100010101011100001110010100110110111010111121121121111111211121121112122112111212211122121112212122112112111221111111111111111111111111", "positions_angstrom": [[7.798, 4.32, 12.13], [3.236, 2.871, 10.663], [3.986, 7.42, 10.578], [3.596, 3.694, 6.565], [5.059, 10.08, 8.385], [4.997, 4.528, 13.433], [3.783, 5.929, 11.093], [8.351, 0.292, 12.124], [10.302, 1.774, 11.339], [4.876, 8.37, 16.979], [6.963, 6.134, 8.152], [6.933, 4.547, 8.443], [9.744, 0.269, 11.229], [4.485, 0.013, 5.174], [9.551, 1.0, 17.356], [4.47, 0.942, 7.689], [2.964, 10.411, 14.656], [0.477, 1.61, 7.832], [4.698, 9.013, 7.237], [1.615, 8.083, 7.024], [4.748, 4.932, 10.267], [10.48, 6.006, 9.228], [4.222, 6.594, 6.518], [10.418, 4.385, 11.116], [7.84, 3.565, 10.714], [10.227, 4.294, 7.174], [6.672, 10.283, 8.551], [4.785, 8.698, 11.123], [5.14, 4.874, 14.992], [5.058, 1.201, 6.172], [6.464, 3.958, 12.986], [3.952, 9.093, 5.773], [9.848, 10.446, 9.64], [4.401, 7.62, 5.237], [2.312, 8.982, 5.815], [0.42, 6.954, 6.951], [6.789, 0.022, 18.135], [8.428, 6.353, 7.45], [4.358, 3.477, 9.655], [5.656, 6.439, 7.26], [2.112, 10.44, 18.313], [4.059, 3.789, 8.113], [4.011, 0.041, 13.346], [4.387, 9.94, 16.783], [7.137, 3.214, 9.319], [4.502, 2.638, 5.721], [7.608, 0.792, 7.652], [0.862, 3.185, 7.649], [8.03, 2.126, 8.524], [7.491, 7.297, 11.032], [3.142, 1.04, 12.422], [0.932, 4.986, 10.05], [9.959, 5.845, 7.69], [2.048, 3.235, 6.549], [8.91, 8.06, 11.223], [10.395, 0.1, 8.086], [7.032, 6.985, 9.518], [1.39, 3.783, 9.076], [3.802, 5.15, 5.917], [4.593, 9.76, 9.899], [4.066, 9.18, 12.486], [8.996, 0.065, 7.223], [4.438, 1.981, 15.659], [2.893, 2.611, 12.234], [0.916, 9.347, 7.825], [10.416, 3.154, 12.129], [5.693, 2.564, 9.697], [6.306, 8.289, 11.552], [6.688, 1.162, 6.336], [2.237, 5.578, 10.795], [2.917, 7.122, 7.433], [7.704, 5.921, 11.896], [3.932, 2.638, 20.554], [8.59, 5.241, 20.562], [7.912, 9.882, 15.377], [6.771, 0.418, 24.825], [7.789, 4.124, 16.265], [3.814, 4.921, 17.605], [8.701, 6.195, 23.185], [0.31, 6.24, 19.761], [0.846, 8.947, 20.027], [9.965, 4.154, 22.444], [1.42, 3.085, 12.777], [10.472, 9.865, 18.376], [8.866, 6.639, 19.13], [3.476, 7.783, 21.149], [4.794, 3.686, 18.842], [5.435, 6.77, 20.147], [0.148, 2.565, 21.349], [5.299, 5.995, 23.695], [9.115, 7.733, 20.996], [5.636, 2.509, 21.828], [6.351, 8.05, 16.492], [3.612, 9.586, 23.653], [7.128, 10.437, 20.059], [10.313, 6.058, 21.819], [7.638, 7.773, 22.479], [3.801, 7.508, 16.046], [3.946, 3.339, 13.198], [10.281, 6.717, 16.105], [6.683, 4.996, 24.669], [0.731, 9.488, 16.378], [0.403, 7.696, 22.949], [5.531, 10.037, 23.635], [2.808, 8.805, 19.538], [6.51, 8.591, 20.766], [7.445, 2.861, 22.736], [6.165, 6.353, 21.947], [6.023, 4.365, 20.289], [3.632, 10.419, 20.627], [2.023, 2.658, 22.57], [9.136, 8.348, 17.832], [2.775, 0.73, 22.398], [6.097, 8.065, 23.805], [4.568, 8.092, 18.583], [8.266, 7.764, 15.956], [1.129, 4.278, 17.544], [6.417, 0.45, 22.018], [4.657, 4.282, 22.672], [7.588, 2.028, 15.486], [3.545, 6.726, 24.197], [2.891, 4.22, 21.72], [1.48, 3.848, 20.237], [7.533, 0.652, 13.909], [8.58, 9.452, 23.096], [9.924, 0.986, 22.54], [6.881, 6.582, 18.883], [8.936, 2.582, 24.774], [9.113, 10.24, 19.998], [1.872, 5.821, 22.163], [4.492, 1.472, 23.222], [7.848, 3.72, 19.512], [6.513, 3.511, 17.741], [8.213, 1.11, 23.656], [1.065, 8.456, 14.068], [10.229, 9.495, 21.794], [8.338, 4.237, 23.87], [10.192, 0.946, 14.389], [1.355, 1.084, 20.661], [6.586, 1.97, 20.052], [2.495, 7.854, 22.953], [1.49, 9.785, 22.701], [1.578, 7.67, 16.04], [1.892, 5.378, 18.902], [1.731, 1.718, 16.153], [9.76, 3.635, 15.649], [0.462, 4.974, 16.04], [7.733, 5.894, 15.542], [4.348, 5.8, 12.625], [0.342, 6.538, 12.509], [9.305, 2.525, 19.948], [10.37, 1.919, 15.946], [3.783, 5.582, 15.929], [2.807, 1.276, 19.567], [7.766, 0.64, 16.804], [8.87, 7.97, 13.968], [3.74, 1.974, 18.111], [3.374, 0.999, 16.49], [8.732, 4.82, 17.931], [1.992, 7.401, 18.038], [9.036, 3.577, 12.962], [0.262, 9.721, 12.01], [5.567, 0.442, 13.669], [3.741, 5.325, 19.997], [10.13, 8.039, 12.714], [2.041, 5.716, 15.299], [1.023, 10.226, 14.575]]}, "structure_after_r2SCAN": {"cell_angstrom": [10.5, 10.5, 30.0], "elements": "Si O O Si Si Si Si O O Si Si O Si O O O O O O Si O O Si O O O O Si O Si O Si O O O O O O Si O O O Si O Si O Si Si O Si O Si Si O O Si O O O O O O O Si O Si O O O O O O O O O O Hf O O O O O O Hf Hf O Hf Hf Hf Hf O Hf O O Hf Hf Hf O O O O O O Hf Hf O O O O O O O Hf O O Hf O O O O O Hf O Hf O O O O O O O Hf O Hf O Hf Hf O O O Hf O Hf Hf O O Ga O O O O Ga Ga Ga Ga O O Mo O O O O O O Mo O Ga", "tags": "11100111110010101000110110011010100010101011100001110010100110110111010111121121121111111211121121112122112111212211122121112212122112112111221111111111111111111111111", "positions_angstrom": [[7.799, 4.344, 12.119], [3.226, 2.863, 10.638], [4.007, 7.425, 10.561], [3.596, 3.694, 6.565], [5.059, 10.08, 8.385], [4.987, 4.545, 13.422], [3.79, 5.938, 11.08], [8.327, 0.347, 12.091], [10.298, 1.808, 11.304], [4.834, 8.45, 16.942], [6.963, 6.134, 8.152], [6.933, 4.547, 8.443], [9.722, 0.306, 11.213], [4.485, 0.013, 5.174], [9.513, 1.088, 17.3], [4.47, 0.942, 7.689], [2.945, 10.434, 14.636], [0.477, 1.61, 7.832], [4.698, 9.013, 7.237], [1.615, 8.083, 7.024], [4.752, 4.925, 10.269], [10.478, 6.004, 9.224], [4.222, 6.594, 6.518], [10.438, 4.41, 11.127], [7.84, 3.575, 10.71], [10.227, 4.294, 7.174], [6.672, 10.283, 8.551], [4.787, 8.708, 11.122], [5.104, 4.908, 14.977], [5.058, 1.201, 6.172], [6.466, 3.995, 12.981], [3.952, 9.093, 5.773], [9.834, 10.465, 9.626], [4.401, 7.62, 5.237], [2.312, 8.982, 5.815], [0.42, 6.954, 6.951], [6.751, 0.132, 18.099], [8.428, 6.353, 7.45], [4.36, 3.474, 9.655], [5.656, 6.439, 7.26], [2.076, 10.564, 18.274], [4.059, 3.789, 8.113], [3.995, 0.052, 13.337], [4.336, 10.021, 16.762], [7.137, 3.214, 9.32], [4.502, 2.638, 5.721], [7.608, 0.792, 7.652], [0.862, 3.185, 7.649], [8.03, 2.126, 8.524], [7.501, 7.322, 11.018], [3.131, 1.036, 12.39], [0.939, 4.995, 10.045], [9.959, 5.845, 7.69], [2.048, 3.235, 6.549], [8.909, 8.096, 11.195], [10.395, 0.1, 8.086], [7.03, 6.998, 9.506], [1.39, 3.783, 9.076], [3.802, 5.15, 5.917], [4.59, 9.77, 9.897], [4.067, 9.183, 12.485], [8.996, 0.065, 7.223], [4.414, 2.044, 15.627], [2.896, 2.606, 12.214], [0.916, 9.347, 7.825], [10.422, 3.166, 12.123], [5.695, 2.562, 9.693], [6.309, 8.3, 11.544], [6.688, 1.162, 6.336], [2.247, 5.598, 10.763], [2.917, 7.122, 7.433], [7.71, 5.939, 11.869], [3.887, 2.754, 20.522], [8.538, 5.366, 20.538], [7.879, 9.969, 15.33], [6.736, 0.551, 24.793], [7.752, 4.241, 16.241], [3.766, 4.999, 17.568], [8.666, 6.327, 23.153], [0.269, 6.359, 19.725], [0.808, 9.07, 19.987], [9.93, 4.287, 22.411], [1.428, 3.086, 12.764], [10.42, 9.968, 18.346], [8.822, 6.768, 19.116], [3.435, 7.914, 21.115], [4.761, 3.791, 18.814], [5.394, 6.885, 20.12], [0.101, 2.694, 21.33], [5.264, 6.127, 23.662], [9.077, 7.858, 20.962], [5.602, 2.649, 21.803], [6.31, 8.152, 16.451], [3.577, 9.718, 23.621], [7.083, 10.567, 20.025], [10.277, 6.188, 21.794], [7.603, 7.905, 22.446], [3.772, 7.576, 16.008], [3.968, 3.334, 13.154], [10.252, 6.812, 16.078], [6.648, 5.128, 24.636], [0.693, 9.561, 16.344], [0.368, 7.828, 22.917], [5.496, 10.17, 23.602], [2.77, 8.923, 19.504], [6.47, 8.721, 20.732], [7.41, 2.994, 22.703], [6.13, 6.481, 21.914], [5.98, 4.477, 20.263], [3.595, 10.542, 20.583], [1.988, 2.79, 22.537], [9.088, 8.454, 17.789], [2.74, 0.862, 22.365], [6.062, 8.198, 23.773], [4.52, 8.183, 18.543], [8.227, 7.86, 15.914], [1.09, 4.376, 17.514], [6.382, 0.583, 21.985], [4.622, 4.414, 22.639], [7.555, 2.121, 15.452], [3.51, 6.858, 24.164], [2.854, 4.354, 21.698], [1.44, 3.974, 20.213], [7.511, 0.751, 13.88], [8.545, 9.584, 23.064], [9.889, 1.119, 22.508], [6.84, 6.696, 18.855], [8.901, 2.714, 24.742], [9.065, 10.367, 19.957], [1.837, 5.953, 22.13], [4.457, 1.604, 23.189], [7.808, 3.851, 19.483], [6.472, 3.628, 17.707], [8.178, 1.243, 23.623], [1.026, 8.54, 14.03], [10.194, 9.627, 21.77], [8.303, 4.37, 23.838], [10.162, 1.03, 14.348], [1.316, 1.215, 20.625], [6.539, 2.096, 20.016], [2.46, 7.986, 22.92], [1.455, 9.917, 22.669], [1.557, 7.751, 16.018], [1.845, 5.48, 18.878], [1.699, 1.77, 16.083], [9.721, 3.733, 15.618], [0.421, 5.074, 16.016], [7.69, 5.996, 15.498], [4.333, 5.812, 12.612], [0.332, 6.58, 12.492], [9.258, 2.654, 19.928], [10.336, 2.02, 15.9], [3.739, 5.65, 15.891], [2.768, 1.398, 19.535], [7.728, 0.733, 16.763], [8.842, 8.02, 13.929], [3.71, 2.076, 18.07], [3.343, 1.082, 16.474], [8.688, 4.948, 17.896], [1.943, 7.512, 18.007], [9.034, 3.59, 12.942], [0.244, 9.765, 11.972], [5.54, 0.494, 13.644], [3.699, 5.447, 19.961], [10.128, 8.086, 12.702], [2.002, 5.796, 15.256], [0.994, 10.31, 14.578]]}, "run_times": ["melt and quench of 2 cells with the learned potential PET-MAD, 64 runs (167 atoms): 2,276 to 6,122 s each on 4 vCPUs (AMD EPYC, Intel Xeon).", "r²SCAN relaxation, 128 runs (167 atoms): 87 to 890 s each on 16 vCPUs (AMD EPYC, Intel Xeon).", "HSE06 single point, 4 runs (167 atoms): 673 to 1,024 s each on 16 vCPUs (AMD EPYC, Intel Xeon)."]}